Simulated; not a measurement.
{"material": "amorphous SiO₂/largely crystalline HfO₂ with an oxide layer of 75% Sc and 25% Ge", "family": "dipole layers between amorphous silica and largely crystalline hafnia", "design": {"dopant": "Ge", "codopant": "Sc", "share": 75}, "added_cations_1e14_per_cm2": {"Ge": 1.81, "Sc": 5.44}, "method": "Learned potentials made this structure. NEP89 quenched the two films, and PET-MAD relaxed them, and then, with every mass set to 25 u, melted the middle of the stack at 5000 K, held it at 3200 K for 4.5 ps, cooled it to 1400 K in 9 ps and then to 100 K, and relaxed it. r²SCAN at 500 eV (PAW, Γ point, dipole correction) then relaxed it for up to 12 steps, towards 0.12 eV/Å. Atoms tagged 0 stayed where the potentials put them, and those tagged 2 moved as one body. The undoped stacks' and crystalline oxides' values were calculated beforehand in the DFT code, with the same PAW files. A threshold shift is the vacuum step of a blank, which is the same stack with a layer of HfO₂, less this stack's.", "check_against_measurements": "This method missed its check: for six elements, differences between mean shifts were 0.32 V off, where 0.25 was allowed and predicting no change gives 0.44. That supports a large change's direction, and not its size. The other quantities are unchecked. No measured shift was compared for Ge. Measured with Sc alone, in other stacks: −0.05 V for a whole film of its oxide, with fixed charge taken out (Adachi et al., ECS Transactions 11(4), 157, 2007).", "limits": "There is no silicon channel, gate metal or fixed charge, and the layer was put at the interface by hand. The potentials have no explicit long-range electrostatics. PET-MAD's energies favour large dipoles more than r²SCAN's do, so it probably exaggerates differences between layers. The slab's free faces can set its gap. The melt's height is fixed by an assumed volume for each oxide, which the added thickness mostly repeats.", "note": "This is one small glass. Its step scatters from glass to glass by 0.6 to 1.2 V, depending on the layer, so only the mean of many is a prediction. A state's shares are as the DFT code divides it among the atoms, and another division would give other shares.", "zero_of_the_shifts": "The blank only adds HfO₂ to HfO₂, which should shift nothing, yet its vacuum step lies 0.26 ± 0.05 V from that of the stack with no layer, for an unknown cause. So the zero of these shifts is unsure by about that much, and those from the blank were mostly more negative than the measured ones. This layer's mean shift is negative from the blank and positive from the stack with no layer, so the calculation doesn't show which way it moves a threshold.", "threshold_shift_of_all_cells_V": {"mean": -0.05, "standard_error": 0.074, "cells": 128, "mean_from_the_stack_with_no_layer": 0.215}, "r2SCAN": {"vacuum_step_hafnia_less_silica_eV": -1.32, "slab_gap_eV": 3.854, "highest_filled_state_shares": {"O": 0.96, "Si": 0.0, "Hf": 0.04, "Sc": 0.0, "Ge": 0.0}, "lowest_empty_state_shares": {"O": 0.31, "Si": 0.01, "Hf": 0.26, "Sc": 0.37, "Ge": 0.05}, "threshold_shift_V": -0.34, "largest_force_left_eV_per_angstrom": 0.095, "dopants": {"Ge": {"effective_coordination_number": 3.99, "oxygen_bond_angstrom": 1.759, "share_of_its_oxygens_on_Si": 0.12, "share_of_its_oxygens_on_Hf": 0.75}, "Sc": {"effective_coordination_number": 4.34, "oxygen_bond_angstrom": 2.04, "share_of_its_oxygens_on_Si": 0.43, "share_of_its_oxygens_on_Hf": 0.43}}, "Si_O_Si_bridges": 41, "oxygens_on_one_Si": 14, "O_O_bonds": 0}, "structure_from_the_learned_potentials": {"cell_angstrom": [10.5, 10.5, 29.0], "elements": "O O O O O O Si O O O O Si O Si O O O O O O Si Si O O O Si O O Si Si O O Si O O O Si Si O O O Si O Si O Si O O O O O Si Si Si O O Si Si O Si O Si O Si O O O Si O O O Si O Hf Hf O O Hf O Hf Hf O O Hf O O Hf O O O O O Hf Hf Hf O O O O O O Hf O Hf O O O Hf O Hf O Hf Hf Hf O O Hf O O O O O O Hf O O O O O O O O Hf O O O Hf Hf O O Hf Hf O O O Sc O Sc O O O Sc O O Ge O O Sc Sc O Sc O Ge O O", "tags": "011100101001001010101011100101000010110010110100011001110010010011011101122211221122222221111111222122221222111221111121211112221121122121222111111111111111111111111", "positions_angstrom": [[5.513, 0.102, 5.641], [8.161, 9.154, 10.791], [10.384, 6.012, 11.984], [5.033, 5.865, 13.351], [1.048, 9.253, 6.405], [4.401, 6.578, 8.529], [4.345, 3.554, 9.794], [0.268, 1.223, 5.6], [8.13, 6.851, 12.208], [9.171, 1.807, 7.586], [7.974, 6.078, 5.472], [1.643, 3.504, 13.158], [6.774, 4.021, 6.45], [9.333, 6.546, 8.214], [6.325, 8.673, 12.707], [2.059, 8.61, 8.718], [0.707, 8.145, 13.911], [5.366, 3.629, 8.532], [9.234, 6.493, 9.806], [2.837, 3.448, 9.092], [5.125, 7.692, 9.458], [8.251, 4.642, 6.25], [4.928, 2.406, 10.777], [8.239, 4.349, 11.251], [4.368, 4.817, 10.886], [6.03, 10.327, 8.655], [4.247, 4.987, 6.487], [6.101, 0.119, 10.206], [10.263, 1.562, 8.739], [2.464, 8.917, 10.243], [8.074, 7.434, 7.659], [4.642, 2.486, 6.233], [9.298, 1.867, 5.966], [9.106, 3.44, 5.528], [9.742, 0.621, 9.984], [2.879, 0.58, 6.14], [7.205, 8.072, 11.528], [1.333, 6.372, 11.242], [4.71, 0.629, 8.114], [7.489, 8.835, 5.545], [10.499, 6.36, 16.118], [4.408, 0.924, 6.524], [1.393, 7.947, 11.02], [2.265, 8.153, 14.507], [7.22, 0.104, 7.602], [3.917, 5.16, 12.417], [5.75, 8.758, 8.418], [9.016, 5.047, 7.64], [2.831, 7.26, 6.584], [1.348, 5.414, 9.933], [2.589, 10.409, 10.763], [1.318, 0.357, 6.52], [1.547, 7.996, 7.311], [1.476, 3.776, 9.952], [3.398, 8.444, 13.438], [2.272, 4.644, 20.077], [7.268, 7.373, 6.226], [4.265, 6.544, 6.907], [6.33, 7.222, 10.432], [5.257, 3.793, 6.919], [1.049, 0.831, 8.057], [8.89, 5.787, 11.207], [5.643, 7.14, 6.265], [7.098, 10.354, 5.99], [1.505, 3.396, 11.536], [4.008, 8.343, 10.448], [0.276, 7.023, 7.594], [8.907, 0.032, 11.277], [2.535, 6.007, 12.259], [0.233, 3.02, 9.291], [8.124, 0.929, 5.328], [9.958, 9.312, 14.028], [5.675, 4.503, 20.009], [0.469, 1.883, 23.241], [0.469, 7.138, 23.24], [5.722, 3.036, 23.663], [3.583, 4.431, 17.84], [3.027, 2.521, 17.404], [9.223, 8.288, 23.664], [9.22, 9.723, 22.136], [0.478, 3.648, 19.62], [2.099, 3.634, 15.997], [2.214, 8.286, 23.666], [7.469, 7.139, 23.244], [7.468, 0.634, 21.655], [3.968, 0.634, 21.653], [2.219, 4.472, 22.143], [5.72, 8.287, 23.672], [9.22, 5.845, 23.613], [3.452, 6.884, 17.932], [5.842, 6.816, 19.046], [10.311, 9.243, 17.734], [5.267, 7.817, 17.388], [0.451, 1.741, 15.544], [9.054, 8.056, 16.943], [8.546, 6.442, 18.021], [7.472, 3.36, 21.848], [3.969, 5.885, 21.658], [0.472, 5.877, 21.66], [6.203, 3.439, 13.397], [0.471, 3.351, 21.85], [3.968, 7.136, 23.244], [5.716, 0.596, 23.61], [2.218, 9.721, 22.134], [9.565, 2.947, 16.068], [0.469, 8.601, 21.841], [2.222, 5.844, 23.614], [5.721, 4.476, 22.138], [7.405, 1.349, 17.96], [3.869, 0.495, 19.583], [10.1, 0.026, 15.043], [5.719, 9.724, 22.14], [9.223, 4.474, 22.142], [7.416, 5.496, 19.47], [2.211, 9.904, 19.955], [9.2, 4.527, 20.024], [9.961, 6.182, 14.186], [9.245, 9.942, 19.961], [2.217, 3.033, 23.671], [3.322, 3.834, 13.288], [3.97, 3.359, 21.854], [2.542, 6.729, 15.235], [1.41, 1.113, 17.182], [4.019, 5.571, 19.475], [0.679, 4.604, 13.883], [9.218, 0.593, 23.608], [3.97, 8.607, 21.855], [0.468, 0.627, 21.656], [7.295, 8.887, 17.719], [2.444, 1.965, 19.281], [7.468, 5.886, 21.66], [5.681, 10.03, 19.988], [7.474, 10.332, 19.176], [9.22, 3.035, 23.668], [5.717, 5.845, 23.612], [10.181, 1.957, 19.136], [7.47, 1.89, 23.237], [0.524, 0.187, 19.051], [7.468, 8.608, 21.853], [2.218, 0.591, 23.606], [3.968, 1.886, 23.239], [2.089, 5.513, 16.76], [0.579, 4.659, 17.92], [2.218, 9.388, 15.598], [5.79, 3.207, 15.962], [6.953, 2.821, 11.68], [8.364, 5.29, 14.942], [4.462, 0.419, 11.298], [4.046, 9.766, 17.877], [7.353, 4.12, 17.91], [5.037, 9.105, 15.668], [9.24, 4.675, 16.88], [3.806, 1.313, 15.875], [5.808, 6.649, 15.873], [6.356, 2.684, 17.563], [4.791, 0.842, 13.152], [9.769, 9.867, 12.537], [6.386, 4.9, 14.816], [4.669, 2.338, 14.213], [8.959, 8.204, 14.791], [5.17, 7.862, 14.023], [1.428, 2.072, 13.826], [3.695, 10.106, 16.174], [4.876, 2.046, 18.36], [8.05, 1.256, 11.868]]}, "structure_after_r2SCAN": {"cell_angstrom": [10.5, 10.5, 29.0], "elements": "O O O O O O Si O O O O Si O Si O O O O O O Si Si O O O Si O O Si Si O O Si O O O Si Si O O O Si O Si O Si O O O O O Si Si Si O O Si Si O Si O Si O Si O O O Si O O O Si O Hf Hf O O Hf O Hf Hf O O Hf O O Hf O O O O O Hf Hf Hf O O O O O O Hf O Hf O O O Hf O Hf O Hf Hf Hf O O Hf O O O O O O Hf O O O O O O O O Hf O O O Hf Hf O O Hf Hf O O O Sc O Sc O O O Sc O O Ge O O Sc Sc O Sc O Ge O O", "tags": "011100101001001010101011100101000010110010110100011001110010010011011101122211221122222221111111222122221222111221111121211112221121122121222111111111111111111111111", "positions_angstrom": [[5.513, 0.102, 5.641], [8.201, 9.141, 10.748], [10.412, 6.004, 11.949], [5.078, 5.887, 13.279], [1.048, 9.253, 6.405], [4.401, 6.578, 8.529], [4.34, 3.533, 9.785], [0.268, 1.223, 5.6], [8.147, 6.845, 12.18], [9.171, 1.807, 7.586], [7.974, 6.078, 5.472], [1.699, 3.541, 13.127], [6.774, 4.021, 6.45], [9.333, 6.546, 8.214], [6.37, 8.708, 12.643], [2.059, 8.61, 8.718], [0.784, 8.204, 13.841], [5.366, 3.629, 8.532], [9.24, 6.51, 9.8], [2.837, 3.448, 9.092], [5.128, 7.693, 9.451], [8.251, 4.642, 6.25], [4.893, 2.373, 10.761], [8.266, 4.341, 11.207], [4.423, 4.81, 10.846], [6.03, 10.327, 8.655], [4.247, 4.987, 6.487], [6.136, 0.136, 10.197], [10.263, 1.562, 8.739], [2.462, 8.926, 10.237], [8.074, 7.434, 7.659], [4.642, 2.486, 6.233], [9.298, 1.867, 5.966], [9.106, 3.44, 5.528], [9.746, 0.618, 9.958], [2.879, 0.58, 6.14], [7.241, 8.069, 11.483], [1.353, 6.375, 11.195], [4.71, 0.629, 8.114], [7.489, 8.835, 5.545], [10.593, 6.418, 16.038], [4.408, 0.924, 6.524], [1.392, 7.954, 11.003], [2.344, 8.194, 14.417], [7.22, 0.104, 7.602], [3.959, 5.178, 12.36], [5.75, 8.758, 8.418], [9.016, 5.047, 7.64], [2.831, 7.26, 6.584], [1.346, 5.427, 9.88], [2.584, 10.417, 10.752], [1.318, 0.357, 6.52], [1.547, 7.996, 7.311], [1.475, 3.79, 9.927], [3.471, 8.481, 13.338], [2.418, 4.655, 19.95], [7.268, 7.373, 6.226], [4.265, 6.544, 6.907], [6.339, 7.213, 10.413], [5.257, 3.793, 6.919], [1.049, 0.831, 8.057], [8.91, 5.78, 11.186], [5.643, 7.14, 6.265], [7.098, 10.354, 5.99], [1.52, 3.443, 11.511], [4.017, 8.367, 10.434], [0.276, 7.023, 7.594], [8.918, 0.032, 11.246], [2.581, 6.027, 12.184], [0.229, 3.023, 9.285], [8.124, 0.929, 5.328], [10.035, 9.364, 13.971], [5.802, 4.516, 19.89], [0.611, 1.894, 23.115], [0.611, 7.149, 23.113], [5.864, 3.048, 23.537], [3.725, 4.464, 17.697], [3.168, 2.545, 17.32], [9.365, 8.299, 23.538], [9.362, 9.734, 22.009], [0.605, 3.7, 19.508], [2.179, 3.624, 15.92], [2.356, 8.297, 23.539], [7.611, 7.151, 23.118], [7.61, 0.645, 21.529], [4.11, 0.645, 21.527], [2.361, 4.484, 22.016], [5.862, 8.299, 23.546], [9.362, 5.857, 23.487], [3.572, 6.91, 17.817], [5.962, 6.835, 18.944], [10.412, 9.294, 17.642], [5.389, 7.85, 17.294], [0.555, 1.795, 15.502], [9.177, 8.086, 16.862], [8.66, 6.473, 17.938], [7.614, 3.371, 21.722], [4.111, 5.896, 21.531], [0.614, 5.888, 21.534], [6.248, 3.467, 13.288], [0.613, 3.362, 21.724], [4.11, 7.147, 23.118], [5.858, 0.607, 23.483], [2.36, 9.732, 22.008], [9.652, 2.976, 16.023], [0.611, 8.612, 21.715], [2.364, 5.855, 23.488], [5.863, 4.488, 22.012], [7.544, 1.354, 17.808], [4.018, 0.509, 19.473], [10.202, 0.081, 14.976], [5.861, 9.736, 22.014], [9.365, 4.486, 22.016], [7.538, 5.517, 19.36], [2.359, 9.92, 19.842], [9.323, 4.549, 19.902], [10.033, 6.239, 14.125], [9.379, 9.973, 19.857], [2.359, 3.044, 23.545], [3.373, 3.865, 13.238], [4.112, 3.37, 21.727], [2.624, 6.761, 15.128], [1.542, 1.124, 17.102], [4.157, 5.594, 19.347], [0.766, 4.652, 13.864], [9.36, 0.604, 23.482], [4.112, 8.619, 21.729], [0.61, 0.638, 21.53], [7.416, 8.909, 17.623], [2.599, 1.982, 19.187], [7.61, 5.898, 21.534], [5.832, 10.045, 19.866], [7.615, 10.362, 19.057], [9.362, 3.047, 23.542], [5.859, 5.857, 23.486], [10.329, 1.996, 19.041], [7.612, 1.901, 23.111], [0.666, 0.223, 18.965], [7.61, 8.619, 21.727], [2.36, 0.602, 23.48], [4.11, 1.897, 23.112], [2.201, 5.527, 16.656], [0.692, 4.722, 17.815], [2.328, 9.411, 15.521], [5.901, 3.235, 15.856], [6.959, 2.805, 11.584], [8.452, 5.324, 14.87], [4.474, 0.359, 11.292], [4.183, 9.776, 17.775], [7.469, 4.142, 17.797], [5.143, 9.129, 15.565], [9.338, 4.717, 16.79], [3.926, 1.335, 15.796], [5.907, 6.67, 15.778], [6.495, 2.696, 17.436], [4.828, 0.837, 13.116], [9.813, 9.893, 12.482], [6.48, 4.921, 14.707], [4.749, 2.359, 14.13], [9.038, 8.255, 14.73], [5.23, 7.867, 13.955], [1.491, 2.094, 13.761], [3.808, 10.128, 16.079], [5.026, 2.072, 18.259], [8.065, 1.253, 11.841]]}, "run_times": ["melt and quench of 2 cells with the learned potential PET-MAD, 64 runs (165 atoms): 1,991 to 5,880 s each on 4 vCPUs (AMD EPYC, Intel Xeon).", "r²SCAN relaxation, 128 runs (165 atoms): 129 to 1,307 s each on 16 vCPUs (AMD EPYC, Intel Xeon).", "HSE06 single point, 4 runs (165 atoms): 437 to 1,139 s each on 16 vCPUs (AMD EPYC, Intel Xeon)."]}